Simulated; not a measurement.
{"series": "Ions by the loss of Cl from TiClₙI, in the gas", "what_changes": "the number of Cl ligands, n", "about": "These values are gathered from the members' own records, and the series may have further members that aren't given here. A pair of members is compared in the methods that have both. The methods disagree on it if two put it in opposite orders, each by more than any stated margin, and it's otherwise too close to tell if one is within that margin. Signs are counted likewise. A percentage is null where the mean size is within the margin. Agreement between methods doesn't show that they're right.", "quantities": [{"quantity": "the threshold at 0 K of dissociative attachment, with the electron on what is lost, in eV", "methods_and_checks": ["A threshold is the least energy that an electron has to bring for the parts at rest, with no barrier or resonance calculated, and a negative one means that the step gives out energy. Single points in PySCF, in a triple-zeta basis with diffuse functions (quadruple zeta for CCSD(T)), on ωB97X-D3(BJ) structures, with a shared spin–orbit shift and, unless the value is vertical, zero-point energy. A member may never have been made. Each ion has the lowest form that any start reached. Other isomers weren't searched for, and may lie lower. Thresholds of attachment aren't checked against measurements."], "members": [{"member": "e⁻ + TiClI → TiI + Cl⁻", "ωB97M-V": 1.42, "PBE0-D3(BJ)": 1.41, "r²SCAN-D4": 1.4, "B2GP-PLYP-D3(BJ)": 1.54, "CCSD(T)": 1.63}, {"member": "e⁻ + TiCl2I → TiClI + Cl⁻", "ωB97M-V": 0.71, "PBE0-D3(BJ)": 0.88, "r²SCAN-D4": 1.07, "B2GP-PLYP-D3(BJ)": 0.93, "CCSD(T)": 0.98}, {"member": "e⁻ + TiCl3I → TiCl2I + Cl⁻", "note": "ωB97M-V is 0.46 eV from CCSD(T) for this value, so the main value is unsure. CCSD(T) is unsure, since its triples move it by 0.69 eV for this value.", "ωB97M-V": 0.02, "PBE0-D3(BJ)": 0.28, "r²SCAN-D4": 0.59, "B2GP-PLYP-D3(BJ)": 0.59, "CCSD(T)": 0.48}], "agreement": {"margin": 0.05, "all methods": {"on_each_member's_sign": {"agree": 2, "disagree": 0, "too_close_to_tell": 1}, "on_each_pair's_order": {"agree": 3, "disagree": 0}}, "PBE0-D3(BJ) against ωB97M-V": {"on_each_member's_sign": {"agree": 2, "disagree": 0, "too_close_to_tell": 1}, "on_each_pair's_order": {"agree": 3, "disagree": 0}, "mean_difference": 0.14, "mean_absolute_difference_as_percent_of_the_mean_size": 20.5, "mean_absolute_difference_in_changes_between_members_as_percent_of_their_mean_size": 19.3}, "r²SCAN-D4 against ωB97M-V": {"on_each_member's_sign": {"agree": 2, "disagree": 0, "too_close_to_tell": 1}, "on_each_pair's_order": {"agree": 3, "disagree": 0}, "mean_difference": 0.303, "mean_absolute_difference_as_percent_of_the_mean_size": 44.2, "mean_absolute_difference_in_changes_between_members_as_percent_of_their_mean_size": 42.1}, "B2GP-PLYP-D3(BJ) against ωB97M-V": {"on_each_member's_sign": {"agree": 2, "disagree": 0, "too_close_to_tell": 1}, "on_each_pair's_order": {"agree": 3, "disagree": 0}, "mean_difference": 0.303, "mean_absolute_difference_as_percent_of_the_mean_size": 42.3, "mean_absolute_difference_in_changes_between_members_as_percent_of_their_mean_size": 32.1}, "CCSD(T) against ωB97M-V": {"on_each_member's_sign": {"agree": 2, "disagree": 0, "too_close_to_tell": 1}, "on_each_pair's_order": {"agree": 3, "disagree": 0}, "mean_difference": 0.313, "mean_absolute_difference_as_percent_of_the_mean_size": 43.7, "mean_absolute_difference_in_changes_between_members_as_percent_of_their_mean_size": 17.9}}}, {"quantity": "the threshold at 0 K of dissociative ionisation, in eV", "methods_and_checks": ["A threshold is the least energy that an electron has to bring for the parts at rest, with no barrier or resonance calculated, and a negative one means that the step gives out energy. Single points in PySCF, in a triple-zeta basis with diffuse functions (quadruple zeta for CCSD(T)), on ωB97X-D3(BJ) structures, with a shared spin–orbit shift and, unless the value is vertical, zero-point energy. A member may never have been made. Each ion has the lowest form that any start reached. Other isomers weren't searched for, and may lie lower. The check that follows covers only the members that are marked as within it. On 16 measured thresholds of dissociative ionisation (of halomethanes, three hydrides and three carbonyls), ωB97M-V is off by a mean of 0.25 eV (2.1%), which passes the limit of 3% that was set beforehand, as do its trends."], "members": [{"member": "e⁻ + TiClI → TiI⁺ + Cl + 2 e⁻", "ωB97M-V": 11.83, "PBE0-D3(BJ)": 11.79, "r²SCAN-D4": 11.87, "B2GP-PLYP-D3(BJ)": 11.8, "CCSD(T)": 11.91}, {"member": "e⁻ + TiCl2I → TiClI⁺ + Cl + 2 e⁻", "ωB97M-V": 12.38, "PBE0-D3(BJ)": 12.33, "r²SCAN-D4": 12.4, "B2GP-PLYP-D3(BJ)": 12.34, "CCSD(T)": 12.43}, {"member": "e⁻ + TiCl3I → TiCl2I⁺ + Cl + 2 e⁻", "ωB97M-V": 12.57, "PBE0-D3(BJ)": 12.52, "r²SCAN-D4": 12.56, "B2GP-PLYP-D3(BJ)": 12.45, "CCSD(T)": 12.52}], "agreement": {"margin": 0.05, "all methods": {"on_each_member's_sign": {"agree": 3, "disagree": 0}, "on_each_pair's_order": {"agree": 3, "disagree": 0}}, "PBE0-D3(BJ) against ωB97M-V": {"on_each_member's_sign": {"agree": 3, "disagree": 0}, "on_each_pair's_order": {"agree": 3, "disagree": 0}, "mean_difference": -0.0467, "mean_absolute_difference_as_percent_of_the_mean_size": 0.4, "mean_absolute_difference_in_changes_between_members_as_percent_of_their_mean_size": 1.4}, "r²SCAN-D4 against ωB97M-V": {"on_each_member's_sign": {"agree": 3, "disagree": 0}, "on_each_pair's_order": {"agree": 3, "disagree": 0}, "mean_difference": 0.0167, "mean_absolute_difference_as_percent_of_the_mean_size": 0.2, "mean_absolute_difference_in_changes_between_members_as_percent_of_their_mean_size": 6.8}, "B2GP-PLYP-D3(BJ) against ωB97M-V": {"on_each_member's_sign": {"agree": 3, "disagree": 0}, "on_each_pair's_order": {"agree": 3, "disagree": 0}, "mean_difference": -0.0633, "mean_absolute_difference_as_percent_of_the_mean_size": 0.5, "mean_absolute_difference_in_changes_between_members_as_percent_of_their_mean_size": 12.2}, "CCSD(T) against ωB97M-V": {"on_each_member's_sign": {"agree": 3, "disagree": 0}, "on_each_pair's_order": {"agree": 3, "disagree": 0}, "mean_difference": 0.0267, "mean_absolute_difference_as_percent_of_the_mean_size": 0.5, "mean_absolute_difference_in_changes_between_members_as_percent_of_their_mean_size": 17.6}}}, {"quantity": "the threshold at 0 K of dissociative attachment, with the electron on what remains, in eV", "methods_and_checks": ["A threshold is the least energy that an electron has to bring for the parts at rest, with no barrier or resonance calculated, and a negative one means that the step gives out energy. Single points in PySCF, in a triple-zeta basis with diffuse functions (quadruple zeta for CCSD(T)), on ωB97X-D3(BJ) structures, with a shared spin–orbit shift and, unless the value is vertical, zero-point energy. A member may never have been made. Each ion has the lowest form that any start reached. Other isomers weren't searched for, and may lie lower. Thresholds of attachment aren't checked against measurements."], "members": [{"member": "e⁻ + TiClI → TiI⁻ + Cl", "ωB97M-V": 3.69, "PBE0-D3(BJ)": 3.82, "r²SCAN-D4": 3.96, "B2GP-PLYP-D3(BJ)": 3.77, "CCSD(T)": 3.71}, {"member": "e⁻ + TiCl2I → TiClI⁻ + Cl", "note": "The methods disagree on the spin of TiClI⁻: the doublet is lower in ωB97M-V, by up to 0.04 eV. The relaxed TiClI⁻ is taken as the quartet in every method.", "ωB97M-V": 2.84, "PBE0-D3(BJ)": 2.87, "r²SCAN-D4": 3.06, "B2GP-PLYP-D3(BJ)": 3.05, "CCSD(T)": 3.16}, {"member": "e⁻ + TiCl3I → TiCl2I⁻ + Cl", "note": "ωB97M-V is 0.65 eV from CCSD(T) for this value, so the main value is unsure. CCSD(T) is unsure, since its triples move it by 1.11 eV for this value.", "ωB97M-V": 1.17, "PBE0-D3(BJ)": 1.55, "r²SCAN-D4": 2.11, "B2GP-PLYP-D3(BJ)": 1.92, "CCSD(T)": 1.83}], "agreement": {"margin": 0.05, "all methods": {"on_each_member's_sign": {"agree": 3, "disagree": 0}, "on_each_pair's_order": {"agree": 3, "disagree": 0}}, "PBE0-D3(BJ) against ωB97M-V": {"on_each_member's_sign": {"agree": 3, "disagree": 0}, "on_each_pair's_order": {"agree": 3, "disagree": 0}, "mean_difference": 0.18, "mean_absolute_difference_as_percent_of_the_mean_size": 7.0, "mean_absolute_difference_in_changes_between_members_as_percent_of_their_mean_size": 13.9}, "r²SCAN-D4 against ωB97M-V": {"on_each_member's_sign": {"agree": 3, "disagree": 0}, "on_each_pair's_order": {"agree": 3, "disagree": 0}, "mean_difference": 0.477, "mean_absolute_difference_as_percent_of_the_mean_size": 18.6, "mean_absolute_difference_in_changes_between_members_as_percent_of_their_mean_size": 28.6}, "B2GP-PLYP-D3(BJ) against ωB97M-V": {"on_each_member's_sign": {"agree": 3, "disagree": 0}, "on_each_pair's_order": {"agree": 3, "disagree": 0}, "mean_difference": 0.347, "mean_absolute_difference_as_percent_of_the_mean_size": 13.5, "mean_absolute_difference_in_changes_between_members_as_percent_of_their_mean_size": 26.6}, "CCSD(T) against ωB97M-V": {"on_each_member's_sign": {"agree": 3, "disagree": 0}, "on_each_pair's_order": {"agree": 3, "disagree": 0}, "mean_difference": 0.333, "mean_absolute_difference_as_percent_of_the_mean_size": 13.0, "mean_absolute_difference_in_changes_between_members_as_percent_of_their_mean_size": 25.4}}}]}